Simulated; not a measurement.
{"formula": "Zr2PtGe", "space_group": "P2_1/m", "property": "Bader charges", "method": {"name": "r²SCAN, with Bader's analysis of the density", "program": "our DFT code", "known_error": "In our tests on over 100 crystals, our DFT code's and VASP's mean charges of an element differed by 0.01 e in the median, and by about 0.3 e at most, in perchlorates, where our DFT code's match a calculation with all the electrons."}, "notes": ["Sites are numbered by element in the order of the structure's list, and are given only where an element's atoms differ by 0.05 e or more.", "A Bader charge is not an oxidation state: in a salt it's usually smaller, and in an alloy it also counts how the atoms share the space.", "Our own script averages the atoms' charges, and gives any maximum of the density on a bond between two like atoms of a non-metal or metalloid to those atoms.", "Electrons between the atoms, as in an electride, count as an atom's unless the density has a maximum there.", "The values leave out spin–orbit coupling."], "values": {"mean_charges_e": {"Zr": 1.66, "Pt": -2.1, "Ge": -1.22}, "charges_of_unlike_sites_e": {"Zr1": 1.6, "Zr2": 1.72}, "mean_basin_volumes_Å3": {"Zr": 14.5, "Pt": 26.3, "Ge": 22.3}}, "structure": {"cell": {"a": 5.473, "b": 3.906, "c": 7.735, "beta": 110.06}, "sites": [["Zr", "2e", 0.2018, 0.25, 0.4229], ["Zr", "2e", 0.724, 0.25, 0.9315], ["Pt", "2e", 0.1312, 0.25, 0.8], ["Ge", "2e", 0.6228, 0.25, 0.2975]], "relaxed_in": "r²SCAN", "starting_structure": "a calculated one from the Alexandria database"}, "ground_state": {"method": "r²SCAN", "program": "our DFT code", "energy_above_hull_meV_per_atom": 54, "magnetic_order": "none"}, "run_times": {"this_property": ["Our DFT code, r²SCAN single point with Bader charges (8 atoms, 616 k-points): 12 s on 16 vCPUs (AMD EPYC)."]}}